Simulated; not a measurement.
{"formula": "SrLa2Ir", "space_group": "R3m", "property": "orbital make-up of the electronic states", "method": {"name": "r²SCAN, with Löwdin's projections of the states", "program": "our DFT code", "known_error": "In our tests on 61 crystals, our DFT code and VASP agreed within 0.05 eV on a centre and 1 point on a share nine times in ten, but another choice of orbitals often changes a share by 10 to 60% of itself, and typically moves a centre by 0.1 eV, or by 0.3 for an early metal's d and 0.7 for a metal's p."}, "notes": ["Our DFT code projects the states on free atoms' orbitals, made orthogonal by Löwdin's method, and our own script averages over energy, so counts and shares are approximate.", "A shell's centre is the mean energy of the middle 80% of its filled states, over all its element's atoms, and its marks are the means around their 10% and 90% points. Its count includes its share of the bonds, so a formally empty shell has one too.", "Energies are from the Fermi level, and states are counted down to −12 eV, or −17 for La 5d. A shell may have gaps between its marks, so its centre is a mean and needn't be a level. Weight in a distant band can pull a mark far out, and the centre too.", "Densities of states are of both spins, and are converged to about 5%, except beside narrow peaks and in dips. Those at the Fermi level are averaged over about 0.1 eV, so beside a steep edge they take in its tail.", "The rest of the states lies in shells that aren't named, such as most elements' outer s, or in no orbital, as between the atoms. Most metals' empty p shells aren't projected on, so their neighbours' counts and shares take in part of that weight.", "The empty d shell of Sr is projected on for the shares, and not for the counts.", "The d shells of Sr and La are wide enough to take in part of the neighbours' states, so their weight in the filled states and at the Fermi level can be too high.", "The f shell of La is empty in the free atom, so its count is mixed in from other states, and its weight in the filled states and at the Fermi level depends much on the projection.", "These states are calculated without spin–orbit coupling, which would split Ir 5d."], "caution": "The crystal's structure or ground state is in some doubt; see the notes after the results.", "structure": {"cell": {"a": 4.261, "c": 30.544}, "sites": [["Sr", "3a", 0, 0, 0], ["La", "3a", 0, 0, 0.2173], ["La", "3a", 0, 0, 0.4533], ["Ir", "3a", 0, 0, 0.8357]], "relaxed_in": "r²SCAN", "starting_structure": "a calculated one from the Alexandria database"}, "values": {"filled_shells": {"La 5d": {"electrons_per_atom": 2.1, "centre_eV": -2.07, "lower_mark_eV": -3.5, "upper_mark_eV": -0.3}, "La 4f": {"electrons_per_atom": 0.2, "centre_eV": -2.39, "lower_mark_eV": -3.3, "upper_mark_eV": -0.4}, "Ir 5d": {"electrons_per_atom": 8.0, "centre_eV": -2.8, "lower_mark_eV": -3.4, "upper_mark_eV": -2.3}}, "states_at_the_fermi_level_per_eV_per_atom": 0.76, "mean_states_per_eV_per_atom_in_ranges_from_the_fermi_level": {"−1.5 to 0 eV": 0.65, "−0.3 to 0 eV": 0.83, "0 to 0.3 eV": 0.89, "0 to 1.5 eV": 1.45}, "shares_at_the_fermi_level_percent": {"La 5d": 47, "Sr 4d": 26, "La 4f": 4, "Ir 5d": 2, "the rest": 21}, "states_at_the_fermi_level_per_eV_per_atom_of_its_element": {"Sr 4d": 0.79, "La 5d": 0.71, "La 4f": 0.058, "Ir 5d": 0.076}}, "ground_state": {"method": "r²SCAN", "program": "our DFT code", "energy_above_hull_meV_per_atom": 2, "magnetic_order": "ferromagnetic", "kind_of_order_is_decided_in_this_method": false}, "notes_on_the_results": {"notes": ["Within 1.5 eV of the Fermi level the density of states, per eV and atom and averaged over about 0.1 eV, is highest (2.12) at +0.90 eV. It stays above half of that from +0.23 to +1.08 eV. Within 1.5 eV of the Fermi level it is lowest (0.41) at the lower end of that range.", "The remaining notes are on the crystal's structure and ground state.", "The magnetic order is undecided, since a rougher run with opposed spins, which are slight within the atomic spheres, ended near or below parallel spins and wasn't followed up. DFT often gives a metal weak moments that the real one lacks, so this one's may not be real."]}, "run_times": {"this_property": ["Our DFT code, r²SCAN single point with density of states, 4 runs (4 atoms, 18×18×18 k-mesh for the density of states, spin-polarised): from 2.5 min (10×10×10 k-mesh) to 3.3 min (15×15×15 k-mesh) on 16 vCPUs (AMD EPYC), summing to 12 min.", "Of these, the runs added for the analysis of the shells (methods run: r²SCAN) used 96 vCPU-minutes.", "Of these, the runs added for the analysis of the Fermi level (methods run: r²SCAN) used 91 vCPU-minutes.", "A calculation may also rest on runs that weren't added for it."]}}